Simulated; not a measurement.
{"formula": "LaNiP", "space_group": "P6_3/mmc", "property": "electric field gradients and quadrupole couplings", "method": {"name": "r²SCAN", "program": "our DFT code", "known_error": "In our tests on 74 crystals, 83 quadrupole couplings of various elements lay typically 10% from the measured ones, and within 25% four times in five, though small ones can be far off."}, "notes": ["The gradients are for atoms at rest. Vzz is the tensor's principal value of largest size. A coupling is the size of eQVzz/h, for the isotope's tabulated quadrupole moment Q (Stone, IAEA, INDC(NDS)-0833, 2021). A site's number counts its element's sites in the structure's order.", "The gradient at Ni is less sure than the known error says. In our repeats of gradients over 0.3 × 10²¹ V/m² that passed our other checks, our DFT code's and VASP's sizes differed by over a quarter at 17 of 48 sites of Ni and 12 of 44 of Ir, against 4% of all others."], "caution": "Some of these results are doubtful; see the notes after them.", "structure": {"cell": {"a": 4.015, "c": 16.475}, "sites": [["La", "2a", 0, 0, 0], ["La", "2b", 0, 0, 0.25], ["Ni", "4f", "1/3", "2/3", 0.1236], ["P", "4f", "1/3", "2/3", 0.6255]], "relaxed_in": "r²SCAN", "starting_structure": "a calculated one from the Materials Project"}, "values": {"sites": {"La1": {"Vzz_1e21_V_per_m2": -6.89, "asymmetry": 0.0, "Vzz_axis": "along c", "isotope": "139La", "quadrupole_coupling_size_MHz": 34.3, "highest_NQR_line_MHz": 7.35}, "La2": {"Vzz_1e21_V_per_m2": -7.48, "asymmetry": 0.0, "Vzz_axis": "along c", "isotope": "139La", "quadrupole_coupling_size_MHz": 37.3, "highest_NQR_line_MHz": 7.99}, "Ni": {"Vzz_1e21_V_per_m2": 9.29, "asymmetry": 0.0, "isotope": "61Ni", "quadrupole_coupling_size_MHz": 36.4, "highest_NQR_line_MHz": 18.2}, "P": {"Vzz_1e21_V_per_m2": -1.88, "asymmetry": 0.0}}}, "ground_state": {"method": "r²SCAN", "program": "our DFT code", "energy_above_hull_meV_per_atom": 11, "magnetic_order": "none"}, "notes_on_the_results": {"notes": ["At Ni and P, a coarser mesh of k-points may change the gradient by up to a quarter, or by 0.04 × 10²¹ V/m² where it is small.", "The remaining notes are on the crystal's structure and ground state.", "The crystal lies 11 meV per atom above another structure of this formula, in space group P6_3/mmc too but with its atoms arranged differently."]}, "run_times": {"this_property": ["Our DFT code, r²SCAN single point with electric field gradients (12 atoms, 1,024 k-points): 9 s on 16 vCPUs (AMD EPYC).", "Our DFT code, r²SCAN single point with electric field gradients (12 atoms, 432 k-points): 10 s on 4 vCPUs (AMD EPYC).", "Together these used 3.1 vCPU-minutes."]}}